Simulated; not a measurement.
{"material": "amorphous SiO₂/largely crystalline HfO₂ with an oxide layer of 50% V and 50% Y, at 3.6×10¹⁴ cations/cm²", "family": "thinner and thicker dipole layers between amorphous silica and largely crystalline hafnia", "design": {"dopant": "V", "codopant": "Y", "share": 50, "cations": 4}, "added_cations_1e14_per_cm2": {"V": 1.81, "Y": 1.81}, "method": "Learned potentials made this structure. NEP89 quenched the two films, and PET-MAD relaxed them, and then, with every mass set to 25 u, melted the middle of the stack at 5000 K, held it at 3200 K for 4.5 ps, cooled it to 1400 K in 9 ps and then to 100 K, and relaxed it. r²SCAN at 500 eV (PAW, Γ point, dipole correction) then relaxed it for up to 12 steps, towards 0.12 eV/Å. Atoms tagged 0 stayed where the potentials put them, and those tagged 2 moved as one body. The undoped stacks' and crystalline oxides' values were calculated beforehand in the DFT code, with the same PAW files. A threshold shift is the vacuum step of a blank, which is the same stack with a layer of HfO₂, less this stack's. The blank's layer has as many cations as this one. What HSE06 adds to the blank is taken from a blank with eight. No cell was tested for whether bonds still join the silica to the hafnia.", "check_against_measurements": "At this dose the method failed its check. With La, Al and Y, mean shifts from the blank were 0.165 V off, where predicting no shift gives 0.166, though the three came out in the measured order. From the stack with no layer, which wasn't the check's zero, they were 0.05 V off. The measured values were interpolated or scaled from other doses, and the other elements and quantities are unchecked at this one. No measured shift was compared for V. Measured with Y alone, in other stacks: −0.14 V for 0.1 nm of its oxide, and −0.22 V for 0.7 nm (Zheng et al., IEEE Transactions on Electron Devices, 2022).", "limits": "There is no silicon channel, gate metal or fixed charge, and the layer was put at the interface by hand. The potentials have no explicit long-range electrostatics. PET-MAD's energies favour large dipoles more than r²SCAN's do, so it probably exaggerates differences between layers. The slab's free faces can set its gap. The melt's height is fixed by an assumed volume for each oxide, which the added thickness mostly repeats.", "note": "This is one small glass. Its step scatters from glass to glass by 0.6 to 1.2 V, depending on the layer, so only the mean of many is a prediction. A state's shares are as the DFT code divides it among the atoms, and another division would give other shares.", "zero_of_the_shifts": "The blank only adds HfO₂ to HfO₂, which should shift nothing, yet its vacuum step lies 0.21 ± 0.05 V from that of the stack with no layer, for an unknown cause. So the zero of these shifts is unsure by about that much, and those from the blank were mostly more negative than the measured ones. This layer's mean shift is negative from the blank and positive from the stack with no layer, so the calculation doesn't show which way it moves a threshold.", "threshold_shift_of_all_cells_V": {"mean": -0.202, "standard_error": 0.075, "cells": 128, "mean_from_the_stack_with_no_layer": 0.011}, "r2SCAN": {"vacuum_step_hafnia_less_silica_eV": -1.568, "slab_gap_eV": 1.384, "highest_filled_state_shares": {"Si": 0.0, "O": 0.95, "Hf": 0.05, "V": 0.0, "Y": 0.0}, "lowest_empty_state_shares": {"Si": 0.0, "O": 0.26, "Hf": 0.02, "V": 0.71, "Y": 0.0}, "threshold_shift_V": -0.252, "largest_force_left_eV_per_angstrom": 0.074, "dopants": {"V": {"effective_coordination_number": 4.77, "oxygen_bond_angstrom": 1.784, "share_of_its_oxygens_on_Si": 0.4, "share_of_its_oxygens_on_Hf": 0.7}, "Y": {"effective_coordination_number": 5.22, "oxygen_bond_angstrom": 2.274, "share_of_its_oxygens_on_Si": 0.3, "share_of_its_oxygens_on_Hf": 0.8}}, "Si_O_Si_bridges": 43, "oxygens_on_one_Si": 10, "O_O_bonds": 0}, "structure_from_the_learned_potentials": {"cell_angstrom": [10.5, 10.5, 28.0], "elements": "Si Si Si O O O O O Si O O O O O O O O O Si O Si O O O Si O O O O O Si O Si O O Si Si O Si Si Si O O O Si O O O Si O O Si O Si Si O O O O O O O O Si O O O Si Si O Si Si Hf O O Hf Hf O Hf O O O O O O Hf O Hf O Hf Hf O O Hf Hf O O O O Hf O O Hf O O O O Hf Hf Hf O Hf O O O O O Hf O O O O O Hf O Hf Hf O Hf O O O Hf O Hf O O O O O Hf O O O O V V Y O O O O O O Y O", "tags": "101000110010010110110100101010110101100011110110011011010001100101011000122122212221121222221212122211121121112211112121112121221111222221211121111111111111", "positions_angstrom": [[5.822, 7.886, 11.413], [5.356, 6.507, 5.847], [5.424, 1.796, 9.172], [4.18, 5.397, 5.686], [1.628, 4.806, 5.615], [1.114, 8.47, 7.781], [4.86, 2.961, 10.092], [1.882, 6.836, 12.734], [8.049, 5.33, 6.059], [6.78, 2.412, 8.512], [9.537, 0.872, 13.004], [6.089, 2.103, 5.995], [2.906, 4.525, 7.91], [0.87, 1.894, 14.524], [0.042, 10.028, 5.983], [9.06, 3.016, 11.451], [5.442, 4.561, 12.121], [6.75, 5.894, 5.254], [2.746, 5.654, 9.15], [5.947, 9.35, 12.053], [1.043, 8.726, 6.189], [5.358, 7.91, 9.862], [2.514, 9.02, 5.63], [9.442, 9.755, 8.315], [0.736, 1.654, 9.432], [4.476, 9.098, 7.533], [4.953, 7.084, 12.569], [7.927, 3.803, 6.568], [1.49, 0.664, 12.18], [8.487, 1.21, 6.764], [10.078, 4.012, 10.69], [2.119, 0.849, 9.757], [0.017, 8.71, 8.939], [10.059, 7.179, 11.77], [3.513, 2.834, 5.974], [0.569, 0.669, 13.54], [9.087, 1.4, 11.546], [0.571, 7.324, 5.529], [4.574, 1.642, 6.347], [4.758, 7.742, 8.367], [5.166, 5.637, 13.288], [10.058, 0.984, 10.328], [5.5, 0.478, 10.088], [5.572, 1.355, 12.658], [0.358, 5.767, 5.968], [0.709, 3.226, 9.797], [0.785, 9.169, 10.282], [5.62, 6.753, 7.43], [9.351, 6.058, 8.494], [1.412, 6.232, 9.957], [9.198, 4.952, 9.683], [4.083, 9.208, 5.953], [3.522, 5.056, 10.442], [0.939, 6.333, 11.528], [9.804, 0.37, 7.187], [9.572, 7.454, 9.225], [4.896, 7.964, 5.228], [0.142, 5.61, 7.589], [4.504, 1.344, 7.951], [7.689, 0.71, 11.278], [5.437, 2.835, 15.064], [0.369, 1.413, 7.891], [4.37, 0.25, 5.529], [4.242, 3.854, 11.252], [9.456, 5.36, 5.232], [3.019, 9.249, 11.553], [3.315, 7.041, 8.534], [1.902, 10.199, 10.908], [6.16, 0.357, 11.554], [8.207, 6.273, 7.38], [3.06, 4.377, 6.287], [7.349, 2.369, 6.976], [4.716, 5.313, 18.695], [9.936, 5.244, 22.716], [6.44, 8.051, 22.771], [8.204, 0.186, 18.595], [1.19, 9.202, 22.34], [9.938, 10.494, 22.717], [8.187, 3.952, 22.345], [3.116, 3.938, 18.748], [1.188, 7.732, 20.95], [1.186, 5.208, 20.758], [2.937, 5.244, 22.711], [10.178, 4.737, 15.126], [6.838, 9.195, 18.526], [2.938, 1.369, 21.241], [4.58, 1.368, 17.135], [8.19, 9.201, 22.344], [6.435, 2.802, 22.772], [6.437, 1.365, 21.247], [1.188, 3.952, 22.339], [8.186, 2.481, 20.958], [8.164, 6.631, 16.746], [2.939, 6.618, 21.241], [8.19, 7.465, 18.459], [4.696, 10.458, 20.759], [6.405, 6.447, 19.11], [2.939, 8.055, 22.767], [4.693, 5.209, 20.76], [4.688, 3.952, 22.342], [3.012, 6.5, 19.029], [9.502, 9.15, 18.416], [0.888, 10.317, 18.631], [8.189, 7.731, 20.955], [8.467, 7.421, 14.097], [3.142, 3.584, 15.86], [8.187, 5.205, 20.761], [2.94, 7.645, 17.066], [8.294, 5.426, 15.177], [2.585, 8.932, 13.55], [4.691, 7.733, 20.953], [9.936, 1.366, 21.244], [1.176, 1.074, 17.123], [9.952, 6.394, 19.083], [0.458, 4.79, 11.83], [4.319, 5.95, 16.719], [8.187, 10.456, 20.762], [6.505, 2.319, 16.761], [6.437, 5.242, 22.718], [9.895, 1.178, 19.177], [6.143, 5.454, 14.596], [1.55, 6.071, 16.812], [1.186, 10.458, 20.757], [1.168, 5.274, 18.57], [9.941, 8.054, 22.767], [4.879, 10.431, 18.582], [4.692, 9.202, 22.342], [1.186, 2.481, 20.95], [4.102, 1.873, 13.785], [3.826, 5.167, 14.12], [1.576, 8.703, 17.882], [7.932, 3.626, 16.068], [6.439, 6.616, 21.245], [4.689, 2.483, 20.952], [9.937, 6.617, 21.243], [6.438, 10.492, 22.72], [2.939, 10.495, 22.71], [8.164, 1.15, 16.809], [2.936, 2.804, 22.765], [3.535, 0.066, 14.185], [2.675, 2.357, 17.583], [0.792, 3.545, 17.695], [9.938, 2.804, 22.769], [0.834, 9.652, 14.08], [2.923, 0.884, 19.085], [8.549, 6.789, 12.567], [4.642, 4.514, 15.726], [1.655, 5.592, 14.677], [8.387, 5.196, 12.995], [2.77, 7.656, 15.068], [4.351, 8.928, 17.535], [6.461, 1.35, 18.945], [3.354, 3.018, 12.318], [7.276, 7.194, 11.414], [10.046, 2.613, 16.132], [5.571, 4.0, 17.379]]}, "structure_after_r2SCAN": {"cell_angstrom": [10.5, 10.5, 28.0], "elements": "Si Si Si O O O O O Si O O O O O O O O O Si O Si O O O Si O O O O O Si O Si O O Si Si O Si Si Si O O O Si O O O Si O O Si O Si Si O O O O O O O O Si O O O Si Si O Si Si Hf O O Hf Hf O Hf O O O O O O Hf O Hf O Hf Hf O O Hf Hf O O O O Hf O O Hf O O O O Hf Hf Hf O Hf O O O O O Hf O O O O O Hf O Hf Hf O Hf O O O Hf O Hf O O O O O Hf O O O O V V Y O O O O O O Y O", "tags": "101000110010010110110100101010110101100011110110011011010001100101011000122122212221121222221212122211121121112211112121112121221111222221211121111111111111", "positions_angstrom": [[5.902, 7.919, 11.366], [5.356, 6.507, 5.847], [5.431, 1.784, 9.164], [4.18, 5.397, 5.686], [1.628, 4.806, 5.615], [1.114, 8.47, 7.781], [4.821, 2.938, 10.062], [2.002, 6.856, 12.645], [8.049, 5.33, 6.059], [6.78, 2.412, 8.512], [9.622, 0.81, 12.982], [6.089, 2.103, 5.995], [2.906, 4.525, 7.91], [1.026, 1.857, 14.409], [0.042, 10.028, 5.983], [9.17, 3.015, 11.492], [5.523, 4.556, 12.009], [6.75, 5.894, 5.254], [2.758, 5.646, 9.136], [6.042, 9.365, 12.037], [1.043, 8.726, 6.189], [5.391, 7.925, 9.841], [2.514, 9.02, 5.63], [9.442, 9.755, 8.315], [0.769, 1.653, 9.42], [4.476, 9.098, 7.533], [5.071, 7.091, 12.531], [7.927, 3.803, 6.568], [1.587, 0.577, 12.142], [8.487, 1.21, 6.764], [10.139, 4.023, 10.687], [2.16, 0.847, 9.712], [0.017, 8.71, 8.939], [10.165, 7.244, 11.764], [3.513, 2.834, 5.974], [0.659, 0.6, 13.489], [9.151, 1.4, 11.553], [0.571, 7.324, 5.529], [4.574, 1.642, 6.347], [4.758, 7.742, 8.367], [5.304, 5.629, 13.183], [10.106, 0.976, 10.328], [5.552, 0.472, 10.078], [5.554, 1.369, 12.637], [0.358, 5.767, 5.968], [0.757, 3.225, 9.79], [0.83, 9.156, 10.26], [5.62, 6.753, 7.43], [9.351, 6.058, 8.494], [1.416, 6.239, 9.902], [9.226, 4.949, 9.692], [4.083, 9.208, 5.953], [3.515, 5.058, 10.444], [1.01, 6.357, 11.479], [9.804, 0.37, 7.187], [9.571, 7.454, 9.228], [4.896, 7.964, 5.228], [0.142, 5.61, 7.589], [4.504, 1.344, 7.951], [7.721, 0.781, 11.303], [5.71, 2.824, 14.926], [0.369, 1.413, 7.891], [4.37, 0.25, 5.529], [4.26, 3.853, 11.224], [9.456, 5.36, 5.232], [3.135, 9.234, 11.447], [3.315, 7.041, 8.534], [1.985, 10.166, 10.832], [6.196, 0.388, 11.554], [8.207, 6.273, 7.38], [3.06, 4.377, 6.287], [7.349, 2.369, 6.976], [5.008, 5.308, 18.536], [10.24, 5.222, 22.544], [6.744, 8.029, 22.6], [8.501, 0.159, 18.422], [1.494, 9.18, 22.169], [10.242, 10.472, 22.546], [8.491, 3.929, 22.174], [3.395, 3.928, 18.572], [1.492, 7.71, 20.778], [1.49, 5.186, 20.586], [3.241, 5.222, 22.54], [10.38, 4.74, 15.009], [7.096, 9.2, 18.408], [3.242, 1.346, 21.07], [4.873, 1.312, 16.97], [8.494, 9.179, 22.173], [6.739, 2.779, 22.601], [6.741, 1.343, 21.075], [1.492, 3.93, 22.168], [8.49, 2.458, 20.787], [8.453, 6.617, 16.602], [3.243, 6.596, 21.07], [8.509, 7.426, 18.315], [5.0, 10.435, 20.588], [6.7, 6.418, 18.934], [3.243, 8.032, 22.596], [4.997, 5.186, 20.588], [4.992, 3.93, 22.171], [3.315, 6.488, 18.866], [9.78, 9.126, 18.233], [1.185, 10.301, 18.46], [8.493, 7.709, 20.784], [8.505, 7.445, 14.016], [3.421, 3.426, 15.637], [8.491, 5.183, 20.59], [3.204, 7.627, 16.914], [8.511, 5.391, 15.049], [2.702, 8.964, 13.457], [4.995, 7.71, 20.782], [10.24, 1.344, 21.073], [1.482, 1.042, 16.953], [10.248, 6.368, 18.915], [0.527, 4.825, 11.805], [4.556, 5.876, 16.555], [8.491, 10.434, 20.591], [6.776, 2.267, 16.622], [6.741, 5.22, 22.547], [10.187, 1.162, 18.996], [6.296, 5.4, 14.488], [1.834, 6.033, 16.669], [1.49, 10.435, 20.586], [1.479, 5.225, 18.418], [10.245, 8.031, 22.596], [5.202, 10.366, 18.418], [4.996, 9.18, 22.171], [1.49, 2.459, 20.779], [4.118, 1.914, 13.815], [3.994, 5.142, 14.041], [1.836, 8.671, 17.719], [8.166, 3.624, 15.974], [6.743, 6.593, 21.074], [4.993, 2.46, 20.781], [10.241, 6.595, 21.072], [6.742, 10.47, 22.549], [3.243, 10.472, 22.539], [8.452, 1.118, 16.632], [3.24, 2.782, 22.594], [3.607, 0.085, 14.161], [2.965, 2.316, 17.441], [1.082, 3.507, 17.55], [10.242, 2.781, 22.598], [0.93, 9.597, 14.056], [3.212, 0.86, 18.922], [8.632, 6.838, 12.489], [4.914, 4.442, 15.576], [1.834, 5.615, 14.534], [8.516, 5.228, 12.898], [2.994, 7.661, 14.928], [4.643, 8.873, 17.386], [6.765, 1.35, 18.769], [3.387, 3.054, 12.33], [7.356, 7.214, 11.338], [10.274, 2.593, 16.037], [5.821, 3.964, 17.211]]}, "run_times": ["melt and quench of 2 cells with the learned potential PET-MAD, 64 runs (156 atoms): 1,928 to 7,287 s each on 4 vCPUs (AMD EPYC, Intel Xeon).", "r²SCAN relaxation, 128 runs (156 atoms): 80 to 894 s each on 16 vCPUs (AMD EPYC, Intel Xeon).", "HSE06 single point, 4 runs (156 atoms): 507 to 569 s each on 16 vCPUs (AMD EPYC)."]}